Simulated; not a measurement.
{"formula": "CsHIF7", "space_group": "P-1", "property": "vacancy", "of": {"defect": "F vacancy", "site": ["F", "2i", 0.4722, 0.3068, 0.6554], "charge": 0}, "method": {"name": "r²SCAN supercell, relaxed in a fixed cell", "program": "dft", "known_error": "In 25 pure metals the vacancy's energy was 0.3 eV from the measured one on average and up to 1.1 eV off, and five vacancies other than O's in compounds with a gap were 0.2 to 1.1 eV too low; no alloy or metallic compound was checked, and of magnetic compounds only two oxides, whose O vacancies were 0.3 and 0.9 eV too high."}, "notes": ["It is in a supercell of 100 atoms that repeats every 11.6 Å.", "In the compound the chemical potential of F is at most its element's, and wherever it is lower, the vacancy costs less by as much.", "Only the neutral defect was calculated, though in a crystal with a gap a charged one may cost less.", "An element's sites are numbered in the order in which the structure lists them.", "The values leave out spin–orbit coupling.", "The remaining notes are on the crystal's structure and ground state.", "The gap of a halide in r²SCAN is typically 25 to 35% too narrow, by our tests.", "With spin–orbit coupling a gap in r²SCAN is usually too narrow, so it needn't be nearer the real one than the gap without."], "structure": {"cell": {"a": 5.324, "b": 8.197, "c": 8.442, "alpha": 108.7, "beta": 106.31, "gamma": 92.14}, "sites": [["Cs", "2i", 0.1556, 0.3307, 0.2264], ["H", "2i", 0.1883, 0.7147, 0.5559], ["I", "2i", 0.3041, 0.1471, 0.7315], ["F", "2i", 0.0583, 0.8469, 0.5317], ["F", "2i", 0.115, 0.3307, 0.8327], ["F", "2i", 0.2264, 0.0367, 0.8886], ["F", "2i", 0.2716, 0.6165, 0.5852], ["F", "2i", 0.41, 0.9895, 0.2913], ["F", "2i", 0.4346, 0.7263, 0.0569], ["F", "2i", 0.4722, 0.3068, 0.6554]], "relaxed_in": "r²SCAN", "starting_structure": "a measured one from the Crystallography Open Database"}, "values": {"formation_energy_with_its_atom_put_in_its_element_eV": 3.4, "the_same_with_no_atom_moved_eV": 3.59, "element_as": "F₂ molecules", "change_of_net_moment_muB": 1.0}, "ground_state": {"method": "r²SCAN", "program": "dft", "energy_above_hull_meV_per_atom": 0, "magnetic_order": "none"}, "notes_on_the_results": {"notes": ["Of the sites that DFT relaxed, the cheapest is F7.", "Relaxing moves the nearest atom, I, by 0.08 Å inwards.", "The crystal's gap in r²SCAN is 5.39 eV, and the vacancy leaves 1.0 electrons in it, about 2.1 eV above the valence band, and 1.0 empty states in it, about 3.6 eV above the valence band. Further empty levels lie down to about 0.1 eV under the conduction band.", "A learned potential (PET-OMat) gave DFT its first guesses, and found no other low minimum by pushing the atoms around this vacancy. From the undistorted crystal, DFT reached the same energy. Also relaxed: F4 from its first guess, at the same energy (its largest move is F's 1.73 Å, its shortest new contact is F–H at 1.00 Å and its highest filled level lies about 2.2 eV above the valence band); F5 from the undistorted crystal, 0.06 eV higher (its largest move is F's 0.32 Å and its highest filled level lies about 2.0 eV above the valence band); F6 from the undistorted crystal, 0.06 eV higher (its largest move is F's 0.13 Å and its highest filled level lies about 1.2 eV above the valence band); F2, 0.07 eV higher; F5 from its first guess, whose vacancy moves to a neighbouring F6 site, 0.34 eV higher; F1 from the undistorted crystal, 0.49 eV higher; F4 from the undistorted crystal, 0.49 eV higher. F3 doesn't count, since on relaxing a neighbour moves into the vacancy."]}, "run_times": {"this_property": ["The learned potential PET-OMat, relaxations of a supercell with a vacancy (99 atoms, 7 defect positions): 7.6 min on 16 vCPUs (AMD EPYC).", "r²SCAN relaxation in a fixed cell, 33 runs (4 k-points): from 44 s (100 atoms, 7 steps) to 3.4 min (99 atoms, 35 steps) on 16 vCPUs (AMD EPYC), summing to 48 min.", "r²SCAN single point, 46 runs: from 10 s (20 atoms, 60 k-points) to 1.9 min (99 atoms, 12 k-points, spin-polarised) on 16 vCPUs (AMD EPYC), summing to 35 min.", "r²SCAN single point (20 atoms, 20 k-points): 6 s on 4 vCPUs (AMD EPYC).", "Together these used 24 vCPU-hours.", "Its runs, timed or not, include those on the perfect crystal, but not any shared ones behind its element's energy."]}}